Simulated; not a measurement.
{"formula": "VRhPtZn", "space_group": "P4mm", "property": "optical response and colour of a metal", "method": {"name": "r²SCAN", "program": "dft", "known_error": "In our tests on 21 metals, its reflectance near 633 nm missed the measured one by 4 percentage points in the median, but by 19 to 28 in copper, TiN and AuAl₂, and in an earlier test by 38 in VN."}, "notes": ["The spectrum is that of independent particles, without local fields or spin–orbit coupling. The free electrons' damping isn't calculated, but taken as 0.1 eV. The transitions between bands are smeared by 0.1 eV, and their lifetimes, which would smooth peaks and dips, are left out.", "A reflectance is a flat surface's at normal incidence, and the colour is that of its mirror reflection in daylight. They and ε are means over polarisations. The film is free-standing and has that mean ε, and the sunlight is AM1.5G. The sphere is far smaller than the wavelength, and a value for a range is a mean over photon energy. The dip is the lowest clear local minimum from 390 to 750 nm, and its place is only rough.", "These are the figures of the magnetic order that is given, and can change much with that order. The plasma energy and colour can be far off if the moments are false.", "The lowest plasmon is taken as the first energy at which ε₁ rises through zero with an ε₂ under 2, or under 5 if that zero is sharp. The strongest peak of energy loss can lie far higher. Over 8 eV ε₁ often grazes zero, so the plasmon can be many eV wide, and another zero could have counted. Its energy hasn't been tested against measurement.", "The remaining notes are on the crystal's structure and ground state.", "r²SCAN can give a metal moments that are too large, or that the real one lacks, and can choose the wrong order."], "values": {"unscreened_plasma_energy_of_free_electrons_eV": 4.16, "least_unscreened_plasma_energy_over_polarisations_eV": 3.36, "polarisation_of_plasmon_and_onset": "across c", "lowest_plasmon_eV": 12.48, "interband_onset_eV": null, "reflectance_percent": {"450 nm": 57, "550 nm": 61, "633 nm": 63, "650 nm": 63}, "permittivity_at_633_nm": {"ε1": -3.3, "ε2": 31}, "dip_in_reflectance": {"wavelength_nm": 390, "reflectance_percent": 55}, "interband_ε2": {"0.5 eV": 62, "0.75 eV": 57, "1 eV": 48, "1.25 eV": 49, "1.5 eV": 36, "2 eV": 30, "3 eV": 19, "5 eV": 7.8}, "plasmonic_quality_−ε1/ε2_at_633_nm": 0.11, "colour_CIELAB": {"L*": 83, "a*": 0, "b*": 4, "C*": 4}, "sunlight_absorbed_by_an_opaque_piece_percent": 37, "daylight_through_a_10_nm_film_percent": 16, "width_of_hyperbolic_range_eV": 0.0, "absorption_of_a_small_sphere_in_water_um2_per_um3": {"400 to 700 nm": 11, "700 to 1350 nm": 3.5}, "mean_interband_ε2_from_800_to_2500_nm": 49}, "structure": {"cell": {"a": 2.807, "c": 7.033}, "sites": [["V", "1a", 0, 0, 0], ["Rh", "1b", 0.5, 0.5, 0.2319], ["Pt", "1b", 0.5, 0.5, 0.7392], ["Zn", "1a", 0, 0, 0.4806]], "relaxed_in": "r²SCAN", "starting_structure": "a calculated one from the Alexandria database"}, "ground_state": {"method": "r²SCAN", "program": "dft", "energy_above_hull_meV_per_atom": 34, "magnetic_order": "antiferromagnetic"}, "notes_on_the_results": {"notes": ["The free electrons' plasma energy is 4.16 eV (4.5 across c and 3.4 along c). The plasmon is given for light polarised across c, where the crystal conducts best. That polarisation's ε₁ first rises through zero at 0.66 eV, but with an ε₂ of 53 that is too damped to count as a plasmon. The lowest zero that is sharp, or has little loss, is the plasmon at 12.48 eV.", "For light polarised across c, the ε₂ of the transitions between bands is already over 1 at 0.3 eV, the lowest energy that is looked at, so no onset is given. A clear window, in which it stays under 1 just above the plasmon, is looked for only where the plasmon lies under 5 eV.", "At 633 nm, by axis, ε is 1.8 + 33i across c and −13 + 27i along c. Depending on the polarisation, it reflects 60% across c and 69% along c, a contrast of 8 points by the unrounded values.", "The absorption of a small sphere of it in water has no strong, clear peak between 0.5 and 5 eV, but rises to 67 μm² per μm³ by 5 eV. The sphere's plasmon needs ε₁ near −3.5 and a small ε₂.", "From 1.21 eV to 2.13 eV, ε₁ is negative for one polarisation and positive for another, and that is the widest of several such stretches. But to count as hyperbolic it has to be larger in size than ε₂ in both, and no such range is 0.05 eV wide. Within that stretch it comes nearest at 1.72 eV, where ε is 6.0 + 32i across c and −14 + 37i along c."]}, "run_times": {"this_property": ["r²SCAN single point with independent-particle optics (8 atoms, 2,304 k-points, 127 bands, k·p interpolation between the k-points, spin-polarised): 2.9 min on 16 vCPUs (AMD EPYC)."]}}